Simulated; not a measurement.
{"formula": "Sc2CoSn2", "space_group": "C2/m", "property": "magnetic ground state among collinear orders", "method": {"name": "r²SCAN", "program": "dft", "known_error": "On metals of V to Ni other than oxides and halides in our tests, it told rightly whether a magnet has a net moment or is an antiferromagnet in 82 of 96, made strong magnets' net moments 14% too large on average, and gave moments to 13 of 22 that have no magnetic order. Its competing phases and elements may have used any of our builds. Put on one zero, their energies agreed within 0.13 meV per atom in nine of ten, but about one magnetic run in fifty ended in another state."}, "notes": ["The moments are spins alone, and a site's is that within a sphere whose radius is about 0.4 of its atom's shortest bond.", "A label such as Sc1 counts that element's sites, in the structure's order.", "The values with spin–orbit coupling rest on a further run, with no atom moved and the spins started along c. All the others leave it out.", "r²SCAN puts the magnetic metals Cr, Fe and Co too low in energy beside many of their compounds, so one that has been made can seem unstable, most of all where that element is among its competing phases.", "Plain r²SCAN's moments in the antiferromagnetic metals that we tested were about right where the measured ones are large, but 1 to 2 μB too high where those are about 2 μB or less. Plain r²SCAN also gives moments, small or large, to many metals that have no magnetic order."], "caution": "Some of these results are doubtful; see the notes after them.", "structure": {"cell": {"a": 10.314, "b": 4.241, "c": 10.383, "beta": 115.86}, "sites": [["Sc", "4i", 0.008, 0, 0.1715], ["Sc", "4i", 0.1821, 0, 0.6302], ["Co", "4i", 0.2792, 0, 0.1762], ["Sn", "4i", 0.34, 0, 0.9474], ["Sn", "4i", 0.465, 0, 0.6188]], "relaxed_in": "r²SCAN", "starting_structure": "a calculated one from the Alexandria database"}, "values": {"magnetic_order": "antiferromagnetic", "kind_of_order_is_decided_in_this_method": true, "net_moment_μB_per_formula_unit": 0.0, "site_moments_μB": {"Sc1": [0.08, -0.08], "Sc2": [0.16, -0.16], "Co": [0.94, -0.94]}, "with_spin_orbit": {"sizes_of_spin_moments_μB": {"Sc": 0.12, "Co": 0.92}}, "without_it_on_the_same_k_points": {"sizes_of_spin_moments_μB": {"Sc": 0.12, "Co": 0.93}}, "list_of_orders": [{"order": "spins opposed in half of the Co–Co pairs at 4.03 Å, none at 5.29 Å and all at 6.25 Å", "energy_meV_per_magnetic_atom": -14.4}, {"order": "the ground state's order (spins opposed in all of the Co–Co pairs at 4.03 Å, none at 5.29 Å and none at 6.25 Å)", "energy_meV_per_magnetic_atom": -14.3}, {"order": "spins opposed in all of the Co–Co pairs at 4.03 Å, none at 5.29 Å and all at 6.25 Å", "energy_meV_per_magnetic_atom": -14.2}, {"order": "spins opposed in half of the Co–Co pairs at 4.03 Å, all at 5.29 Å and all at 6.25 Å", "energy_meV_per_magnetic_atom": -10.9}, {"order": "no moments", "energy_meV_per_magnetic_atom": 0}]}, "ground_state": {"method": "r²SCAN", "program": "dft", "energy_above_hull_meV_per_atom": 59}, "notes_on_the_results": {"notes": ["By their coarse meshes of k-points, the list's energies can be several meV off.", "Spins are opposed in all of the Co–Co pairs at 4.04 Å and in none at 4.24 Å. The spins form alternating (101) layers, 2.7 Å apart. Only some starts reach its moments, and DFT often gives such a metal moments that the real one lacks, so this one's may not be real.", "This is the lowest state found from 15 collinear starts. The list's distances and energies, per Co, are from rougher runs with fewer k-points, on the structure relaxed from parallel spins. With the two compared states relaxed and with the full k-points, this state lies 21 meV per Co below the state without moments. The order that is lowest in the list has no final run to set against this one, so the pattern of the opposed spins is in doubt. The list leaves out further states, from −8.8 up."]}}